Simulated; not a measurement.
{"formula": "RuZn15", "space_group": "P-6m2", "property": "electric field gradients and quadrupole couplings", "method": {"name": "r²SCAN", "program": "dft", "known_error": "In our tests on 74 crystals, 83 quadrupole couplings of various elements lay typically 10% from the measured ones, and within 25% four times in five, though small ones can be far off."}, "caution": "Some of these results are doubtful; see the notes after them.", "structure": {"cell": {"a": 5.462, "c": 8.61}, "sites": [["Ru", "1a", 0, 0, 0], ["Zn", "1b", 0, 0, 0.5], ["Zn", "2h", "1/3", "2/3", 0.257], ["Zn", "3j", 0.4973, 0.5027, 0], ["Zn", "3k", 0.5013, 0.4987, 0.5], ["Zn", "6n", 0.8344, 0.1656, 0.2469]], "relaxed_in": "r²SCAN", "starting_structure": "a calculated one from the Alexandria database"}, "values": {"sites": null}, "ground_state": {"method": "r²SCAN", "program": "dft", "energy_above_hull_meV_per_atom": 38, "magnetic_order": "none"}, "notes_on_the_results": {"notes": ["The gradients are for atoms at rest. Vzz is the tensor's principal value of largest size, in 10²¹ V/m², and η its asymmetry. C_Q is the size of eQVzz/h, for ⁶⁷Zn, which has spin 5/2 and Q = +122 mb (Stone, IAEA, INDC(NDS)-0833, 2021). A site's number counts its element's sites in the structure's order. None is given as a value, since a gradient at Zn didn't settle.", "The gradient at Zn1 didn't settle, since its Vzz of about +0.11 changes by 0.20 on a coarser mesh of k-points.", "At Zn2, Vzz = −0.39 along c and η = 0, so ⁶⁷Zn has C_Q = 1.14 MHz and its highest NQR line at 0.342 MHz. A coarser mesh of k-points changes it by 14%.", "At Zn3, Vzz = −6.09 at right angles to c (towards a neighbouring Ru) and η = 0.08, so ⁶⁷Zn has C_Q = 18.0 MHz and its highest NQR line at 5.38 MHz.", "At Zn4, Vzz = −1.58 along c and η = 0.32, so ⁶⁷Zn has C_Q = 4.67 MHz and its highest NQR line at 1.38 MHz. A coarser mesh of k-points changes it by 11%.", "At Zn5, Vzz = −3.74 towards a neighbouring Ru and η = 0.06, so ⁶⁷Zn has C_Q = 11.0 MHz and its highest NQR line at 3.31 MHz.", "Vzz at other sites: Ru −1.99.", "At another element's site that isn't called unsure, a coarser mesh of k-points may change the gradient by up to a quarter, or by 0.04 × 10²¹ V/m² where it is small."]}, "run_times": {"this_property": ["r²SCAN single point with electric field gradients (16 atoms, 1,152 k-points): 20 s on 16 vCPUs (AMD EPYC).", "r²SCAN single point with electric field gradients (16 atoms, 486 k-points): 41 s on 4 vCPUs (AMD EPYC).", "Together these used 8.1 vCPU-minutes."]}}